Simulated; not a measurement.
{"formula": "ThO2", "space_group": "Fm-3m", "property": "the elastic constants, and the bulk, shear and Young's moduli, in a hybrid", "method": {"name": "small strains in a hybrid, starting from the crystal as relaxed in r²SCAN0", "program": "dft", "run_in": "r²SCAN0", "as_run": ["The DFT code strained the relaxed crystal in r²SCAN0. Its stresses are corrected for a coarse k-mesh by runs of r²SCAN."], "in_general": "The crystal is strained slightly along each independent direction, in the hybrid that relaxed it and its own magnetic order. Each cell's atoms are relaxed on a coarse k-mesh, and r²SCAN's change of stress on a fine one corrects for that, except in a magnetic or correlated insulator, or where a strain nearly closes r²SCAN's gap. The moduli are Hill's means at 0 K. The DFT code relaxes the crystal and each strained cell's atoms, and gives the stresses. Our own scripts combine them and fit the constants."}, "notes": ["The DFT code strained the relaxed crystal in r²SCAN0. Its stresses are corrected for a coarse k-mesh by runs of r²SCAN."], "structure": {"cell": {"a": 5.582}, "sites": [["Th", "4a", 0, 0, 0], ["O", "8c", 0.25, 0.25, 0.25]], "relaxed_in": "r²SCAN0", "starting_structure": "a measured one from the Crystallography Open Database"}, "values": {"bulk_modulus_in_GPa": 210, "shear_modulus_in_GPa": 101, "Young's_modulus_in_GPa": 261}, "notes_on_the_results": {"notes": ["Elastic constants in GPa (atoms relaxed under strains of about 1%): C₁₁ = 394, C₁₂ = 119, C₄₄ = 82.2.", "A polycrystal, by Hill's mean: bulk modulus 210 GPa, shear modulus 101 GPa, Young's modulus 261 GPa, Poisson's ratio 0.29.", "Held at r²SCAN0's lattice and not its own, and with its atoms relaxed, r²SCAN gives a bulk modulus of 209 GPa and a shear modulus of 96.6 GPa."]}, "run_times": {"this_calculation": ["r²SCAN relaxation in a fixed cell for the elastic constants, 3 runs (3 atoms, 432 k-points): from 4 s (1 step) to 6 s (3 steps) on 4 vCPUs (Intel Xeon), summing to 16 s.", "r²SCAN0 relaxation in a fixed cell for the elastic constants, 2 runs (3 atoms, 4×4×4 k-mesh, 2 steps): 7 s each on 16 vCPUs (Intel Xeon).", "r²SCAN single point for the elastic constants, 4 runs (3 atoms): from 4 s (4×4×4 k-mesh) to 5 s (432 k-points) on 4 vCPUs (Intel Xeon), summing to 18 s.", "Together these used 6.0 vCPU-minutes."]}}